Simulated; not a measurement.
{"formula": "Cs2U2TiS6", "space_group": "C2/m", "property": "orbital make-up of the electronic states", "method": {"name": "r²SCAN+rVV10, with Löwdin's projections of the states", "program": "our DFT code", "known_error": "In our tests on 61 crystals, our DFT code and VASP agreed within 0.05 eV on a centre and 1 point on a share nine times in ten, but another choice of orbitals often changes a share by 10 to 60% of itself, and typically moves a centre by 0.1 eV, or by 0.3 for an early metal's d and 0.7 for a metal's p."}, "notes": ["Our DFT code projects the states on free atoms' orbitals, made orthogonal by Löwdin's method, and our own script averages over energy, so counts and shares are approximate.", "A shell's centre is the mean energy of the middle 80% of its filled states, over all its element's atoms, and its marks are the means around their 10% and 90% points. Its count includes its share of the bonds, so a formally empty shell has one too.", "Energies are from the Fermi level, and states are counted down to −12 eV, or −17 for Cs 5p, U 6d, Ti 3d and S 3p. A shell may have gaps between its marks, so its centre is a mean and needn't be a level. Weight in a distant band can pull a mark far out, and the centre too.", "In reality the 5f states of U are much changed by spin–orbit coupling and by correlation, which are left out, so their figures are only a rough guide.", "Densities of states are of both spins, and are converged to about 5%, except beside narrow peaks and in dips. Those at the Fermi level are averaged over about 0.1 eV, so beside a steep edge they take in its tail.", "The empty d shell of Cs isn't projected on, though those of Ca, Sr and Ba are. So the other atoms' figures take in part of that weight, and can read up to about a fifth higher than they would beside one of those three.", "The rest of the states lies in shells that aren't named, such as most elements' outer s, or in no orbital, as between the atoms. Most metals' empty p shells aren't projected on, so their neighbours' counts and shares take in part of that weight.", "The d shell of U is wide enough to take in part of the neighbours' states, so its weight in the filled states and at the Fermi level can be too high.", "These states are calculated without spin–orbit coupling, which would split Cs 5p.", "The remaining notes are on the crystal's structure and ground state.", "A partly filled 5f shell has several states in r²SCAN, and a calculation can end in one that is up to 0.1 eV per atom above the lowest, with another gap and another ranking of the magnetic orders.", "The ground state's moments on uranium are the spins alone, without the orbital moments that spin–orbit coupling brings. The real moments on uranium, and their order, may be quite different, or they may vanish.", "r²SCAN puts the filled 5f levels of uranium too high and the empty ones too low, which can close a gap, and then makes its magnetic order unreliable.", "Without a U, r²SCAN+rVV10 can turn an insulating sulfide or selenide with moments into a metal, as r²SCAN did GaV₄S₈ in our tests, though most such metals had no gap in HSE06 either.", "r²SCAN+rVV10 can give a metal moments that are too large, or that the real one lacks, and can choose the wrong order."], "caution": "The crystal's structure or ground state is in some doubt; see the notes after the results.", "values": {"filled_shells": {"Cs 5p": {"electrons_per_atom": 6.0, "centre_eV": -9.84, "lower_mark_eV": -10.4, "upper_mark_eV": -9.5}, "U 6d": {"electrons_per_atom": 2.3, "centre_eV": null, "lower_mark_eV": null, "upper_mark_eV": -2.4}, "U 5f": {"electrons_per_atom": 2.9, "centre_eV": -0.98, "lower_mark_eV": -3.1, "upper_mark_eV": -0.2}, "Ti 3d": {"electrons_per_atom": 2.6, "centre_eV": -2.48, "lower_mark_eV": -6.1, "upper_mark_eV": -0.2}, "S 3p": {"electrons_per_atom": 4.7, "centre_eV": -3.56, "lower_mark_eV": -4.8, "upper_mark_eV": -2.5}}, "states_at_the_fermi_level_per_eV_per_atom": 0.3, "mean_states_per_eV_per_atom_in_ranges_from_the_fermi_level": {"−1.5 to 0 eV": 0.36, "−0.3 to 0 eV": 0.58, "0 to 0.3 eV": 0.36, "0 to 1.5 eV": 0.85}, "shares_at_the_fermi_level_percent": {"U 5f": 43, "Ti 3d": 38, "S 3p": 8, "U 6d": 8, "the rest": 3}, "states_at_the_fermi_level_per_eV_per_atom_of_its_element": {"U 6d": 0.13, "U 5f": 0.69, "Ti 3d": 1.23, "S 3p": 0.046}}, "structure": {"cell": {"a": 6.827, "b": 11.584, "c": 8.492, "beta": 105.63}, "sites": [["Cs", "4g", 0, 0.1683, 0], ["U", "4h", 0, 0.3317, 0.5], ["Ti", "2c", 0, 0, 0.5], ["S", "4i", 0.2522, 0, 0.327], ["S", "8j", 0.2202, 0.1566, 0.6787]], "relaxed_in": "r²SCAN+rVV10", "starting_structure": "a calculated one from the Alexandria database"}, "ground_state": {"method": "r²SCAN+rVV10", "program": "our DFT code", "energy_above_hull_meV_per_atom": 51, "magnetic_order": "ferromagnetic", "kind_of_order_is_decided_in_this_method": false}, "notes_on_the_results": {"notes": ["Part of U 6d lies far down, among the s bands, which pull its lower mark down to −13.4 eV, and can pull its centre too, which comes out at −5.47 eV, so neither is given as a value.", "Within 1.5 eV of the Fermi level the density of states, per eV and atom and averaged over about 0.1 eV, is highest (2.33) at the upper end of that range. Unaveraged, it is under 0.002, as in a gap or a very light band, from about −2.17 to −0.87 eV.", "The remaining notes are on the crystal's structure and ground state.", "The magnetic order is undecided, since the lowest states are too close to rank with confidence."]}, "run_times": {"this_property": ["Our DFT code, r²SCAN+rVV10 single point with density of states (11 atoms, 180 k-points, 1,152-point k-mesh for the density of states, spin-polarised): 4.2 min on 16 vCPUs (Intel Xeon)."]}}